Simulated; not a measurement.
{"formula": "C5H2Br2S3", "space_group": "P2_1/c", "property": "relaxed structure and formation energy", "method": {"name": "r²SCAN+rVV10", "program": "dft", "known_error": "On molecular and organic crystals with hydrogen in our tests, none with a Hubbard U, it put 14 formation energies 0.1 eV per atom below their measured enthalpies, and made volumes 5% too small, on average. Its competing phases and elements may have used any of our builds. Put on one zero, their energies agreed within 0.13 meV per atom in nine of ten, but about one magnetic run in fifty ended in another state."}, "notes": ["The hull is built from a list of measured and predicted phases of these elements, in the same method. Most of those were relaxed by a learned potential and then loosely by DFT, which in a few left the potential's cell as it was.", "The cohesive energy is relative to free atoms, and not to free molecules.", "An organic compound can lie far above the hull and still keep, since its bonds change only over high barriers.", "The groups are judged by their atoms' distances, and leave out bonds to metals.", "A label such as C1 counts that element's sites, in the structure's order.", "The formation energy is relative to graphite, H₂ molecules, orthorhombic S₈ and solid Br₂.", "Our list of phases has no other structure of this formula, so none was compared.", "In a crystal of molecules, the gap in r²SCAN+rVV10 was typically 35 to 45% narrower than by G₀W₀ in our tests."], "values": {"formation_energy_eV_per_atom": 0.191, "energy_above_hull_meV_per_atom": 279, "cohesive_energy_eV_per_atom": 4.43, "band_gap_eV": 2.84, "gap_is_direct": false, "least_direct_gap_eV": 2.88, "density_g_per_cm3": 2.55, "volume_Å3_per_atom": 17.28, "magnetic_order": "none", "covalent_groups_of_non_metals_per_formula_unit": {"C5H2Br2S3": 1}, "dimensions_of_bonding": 0, "is_polar": false, "nearest_neighbours_Å": {"C–H": 1.09, "C–C": 1.36, "C–S": 1.73, "C–Br": 1.86}, "neighbours": {"C1 and C3": "1 C at 1.36 Å, 1 S at 1.73 Å and 1 Br at 1.86 to 1.87 Å", "C2 and C4": "2 C at 1.36 to 1.43 Å (112° apart) and 1 S at 1.74 Å", "C5": "2 H at 1.09 Å (110° apart) and 2 S at 1.82 and 1.83 Å (S–C–S 110°)", "H1 and H2": "1 C at 1.09 Å", "S1, S2 and S3": "2 C at 1.73 to 1.83 Å (91 to 92° apart)", "Br1 and Br2": "1 C at 1.86 to 1.87 Å"}, "lowest_mixture_of_other_formulas": [{"formula": "C", "share_of_atoms": 0.417}, {"formula": "HBr", "space_group": "Cmc2_1", "share_of_atoms": 0.333, "formation_energy_eV_per_atom": -0.264, "structure_is_from": "the Materials Project"}, {"formula": "S", "share_of_atoms": 0.25}], "energy_above_that_mixture_meV_per_atom": 279}, "measured": ["The calculation began from the structure of COD 7204726 (doi:10.1039/b307575n).", "Measured: volume 17.59 Å³/atom (120 K, diffraction)."], "structure": {"cell": {"a": 7.403, "b": 10.992, "c": 11.136, "beta": 113.77}, "sites": [["C", "4e", 0.0056, 0.2015, 0.4576], ["C", "4e", 0.0885, 0.5429, 0.1922], ["C", "4e", 0.1118, 0.0296, 0.3596], ["C", "4e", 0.1502, 0.6427, 0.1355], ["C", "4e", 0.4531, 0.5817, 0.3431], ["H", "4e", 0.3984, 0.0438, 0.1219], ["H", "4e", 0.44, 0.6428, 0.4166], ["S", "4e", 0.2289, 0.1373, 0.4784], ["S", "4e", 0.2756, 0.042, 0.8098], ["S", "4e", 0.4039, 0.6668, 0.1924], ["Br", "4e", 0.0044, 0.6668, 0.4398], ["Br", "4e", 0.2536, 0.5871, 0.8118]], "relaxed_in": "r²SCAN+rVV10", "before_relaxation": {"source": "a measured one from the Crystallography Open Database", "space_group": "P2_1/c", "cell": {"a": 7.416, "b": 11.054, "c": 11.273, "beta": 114.01}, "sites": [["C", "4e", 0.0013, 0.2036, 0.4569], ["C", "4e", 0.0921, 0.5459, 0.1917], ["C", "4e", 0.1085, 0.0321, 0.3606], ["C", "4e", 0.154, 0.6445, 0.1358], ["C", "4e", 0.4581, 0.5833, 0.3426], ["H", "4e", 0.4067, 0.0494, 0.1244], ["H", "4e", 0.4494, 0.6375, 0.41], ["S", "4e", 0.2252, 0.1392, 0.4788], ["S", "4e", 0.2785, 0.0393, 0.809], ["S", "4e", 0.4081, 0.6688, 0.1944], ["Br", "4e", 0.0106, 0.6651, 0.4441], ["Br", "4e", 0.2513, 0.5843, 0.8155]]}}, "notes_on_the_results": {"notes": ["DFT reaches this structure both by itself and after a learned potential has taken the relaxation's first steps. No distortion of lower symmetry was looked for, except any that an order of spins or orbitals brings, so the crystal may be unstable against one.", "The strongest bonds, judged by their lengths, form separate C₅H₂S₃Br₂ groups, and the shortest contact between those is H–Br at 3.09 Å. Between atoms other than H it is C–Br at 3.35 Å.", "The relaxed crystal is itself among the listed phases, and the Materials Project or the COD lists a sample in its space group.", "No moments survive from a start with parallel spins.", "The band gap is indirect, from a point near k = (0.08, 0, 0.44) to Γ. The least direct gap lies at Γ. Here k is in the reciprocal axes of the conventional cell."]}, "run_times": {"relaxation_and_ground_state": ["The learned potential PET-MAD, first guess at the structure, which DFT may not use (48 atoms): 21 s on 4 vCPUs (Intel Xeon).", "r²SCAN+rVV10 single point, 2 runs (48 atoms, 12 k-points, spin-polarised): 13 to 14 s each on 16 vCPUs (AMD EPYC).", "r²SCAN+rVV10 relaxation, 3 runs (48 atoms): from 15 s (12 k-points, 8 steps) to 37 s (12 k-points, 13 steps) on 16 vCPUs, summing to 71 s.", "r²SCAN+rVV10 single point with band energies, 3 runs (48 atoms, 12 k-points): from 12 s (bands at 10 k-points) to 27 s (bands at 63 k-points) on 16 vCPUs, summing to 58 s.", "Together these used 43 vCPU-minutes."]}}